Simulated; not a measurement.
{"formula": "CoNi9Pt2", "space_group": "P4/mmm", "property": "orbital make-up of the electronic states", "method": {"name": "r²SCAN, with Löwdin's projections of the states", "program": "our DFT code", "known_error": "In our tests on 61 crystals, our DFT code and VASP agreed within 0.05 eV on a centre and 1 point on a share nine times in ten, but another choice of orbitals often changes a share by 10 to 60% of itself, and typically moves a centre by 0.1 eV, or by 0.3 for an early metal's d and 0.7 for a metal's p."}, "notes": ["Our DFT code projects the states on free atoms' orbitals, made orthogonal by Löwdin's method, and our own script averages over energy, so counts and shares are approximate.", "A shell's centre is the mean energy of the middle 80% of its filled states, over all its element's atoms, and its marks are the means around their 10% and 90% points. Its count includes its share of the bonds, so a formally empty shell has one too.", "Energies are from the Fermi level, and states are counted down to −12 eV. A shell may have gaps between its marks, so its centre is a mean and needn't be a level. Weight in a distant band can pull a mark far out, and the centre too.", "Densities of states are of both spins, and are converged to about 5%, except beside narrow peaks and in dips. Those at the Fermi level are averaged over about 0.1 eV, so beside a steep edge they take in its tail.", "The rest of the states lies in shells that aren't named, such as most elements' outer s, or in no orbital, as between the atoms. Most metals' empty p shells aren't projected on, so their neighbours' counts and shares take in part of that weight.", "These states are calculated without spin–orbit coupling, which would split Pt 5d.", "The remaining notes are on the crystal's structure and ground state.", "r²SCAN puts the magnetic metals Cr, Fe and Co too low in energy beside many of their compounds, so one that has been made can seem unstable, most of all where that element is among its competing phases.", "r²SCAN can give a metal moments that are too large, or that the real one lacks, and can choose the wrong order."], "structure": {"cell": {"a": 3.603, "c": 10.601}, "sites": [["Co", "1a", 0, 0, 0], ["Ni", "1c", 0.5, 0.5, 0], ["Ni", "2e", 0, 0.5, 0.5], ["Ni", "2h", 0.5, 0.5, 0.3277], ["Ni", "4i", 0, 0.5, 0.1555], ["Pt", "2g", 0, 0, 0.3289]], "relaxed_in": "r²SCAN", "starting_structure": "a calculated one from the Alexandria database"}, "values": {"filled_shells": {"Co 3d": {"electrons_per_atom": 7.7, "centre_eV": -3.2, "lower_mark_eV": -5.1, "upper_mark_eV": -1.0}, "Ni 3d": {"electrons_per_atom": 8.8, "centre_eV": -2.31, "lower_mark_eV": -4.5, "upper_mark_eV": -0.8}, "Pt 5d": {"electrons_per_atom": 9.1, "centre_eV": -3.99, "lower_mark_eV": -5.9, "upper_mark_eV": -1.1}}, "states_at_the_fermi_level_per_eV_per_atom": 1.18, "mean_states_per_eV_per_atom_in_ranges_from_the_fermi_level": {"−1.5 to 0 eV": 1.59, "−0.3 to 0 eV": 0.96, "0 to 0.3 eV": 1.23, "0 to 1.5 eV": 0.73}, "shares_at_the_fermi_level_percent": {"Ni 3d": 78, "Co 3d": 7, "Pt 5d": 7, "the rest": 8}, "states_at_the_fermi_level_per_eV_per_atom_of_its_element": {"Co 3d": 0.99, "Ni 3d": 1.23, "Pt 5d": 0.48}}, "ground_state": {"method": "r²SCAN", "program": "our DFT code", "energy_above_hull_meV_per_atom": 9, "magnetic_order": "ferromagnetic"}, "notes_on_the_results": {"notes": ["Within 1.5 eV of the Fermi level the density of states, per eV and atom and averaged over about 0.1 eV, is highest (2.65) at −1.35 eV. Within 1.5 eV of the Fermi level it is lowest (0.26) at the upper end of that range."]}, "run_times": {"this_property": ["Our DFT code, r²SCAN single point with density of states (12 atoms, 400 k-points, 2,268-point k-mesh for the density of states, spin-polarised): 72 s on 16 vCPUs (AMD EPYC)."]}}